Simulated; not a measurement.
{"formula": "Ba3Al2MoO8", "space_group": "P-3m1", "property": "Bader charges", "method": {"name": "r²SCAN+U (U = 2.7 eV on Mo), with Bader's analysis of the density", "program": "our DFT code", "known_error": "In our tests on over 100 crystals, our DFT code's and VASP's mean charges of an element differed by 0.01 e in the median, and by about 0.3 e at most, in perchlorates, where our DFT code's match a calculation with all the electrons."}, "notes": ["Sites are numbered by element in the order of the structure's list, and are given only where an element's atoms differ by 0.05 e or more.", "A Bader charge is not an oxidation state: in a salt it's usually smaller, and in an alloy it also counts how the atoms share the space.", "Our own script averages the atoms' charges, and gives any maximum of the density on a bond between two like atoms of a non-metal or metalloid to those atoms.", "The remaining notes are on the crystal's structure and ground state.", "The gap in r²SCAN+U may be too narrow, but a U on Mo or W can also open a gap in a crystal that is really a metal.", "r²SCAN+U can choose the wrong magnetic order, or give one to a crystal that really has none."], "structure": {"cell": {"a": 5.675, "c": 7.39}, "sites": [["Ba", "1a", 0, 0, 0], ["Ba", "2d", "1/3", "2/3", 0.323], ["Al", "2d", "1/3", "2/3", 0.7649], ["Mo", "1b", 0, 0, 0.5], ["O", "2d", "1/3", "2/3", 0.9946], ["O", "6i", 0.1665, 0.8335, 0.668]], "relaxed_in": "r²SCAN+U (U = 2.7 eV on Mo)", "starting_structure": "a calculated one from the Alexandria database"}, "values": {"mean_charges_e": {"Ba": 1.57, "Al": 2.54, "Mo": 2.37, "O": -1.52}, "charges_of_unlike_sites_e": {"Ba1": 1.62, "Ba2": 1.55, "O1": -1.59, "O2": -1.5}, "mean_basin_volumes_Å3": {"Ba": 22.8, "Al": 3.5, "Mo": 10.4, "O": 15.0}}, "ground_state": {"method": "r²SCAN+U", "program": "our DFT code", "energy_above_hull_meV_per_atom": 81, "magnetic_order": "antiferromagnetic"}, "run_times": {"this_property": ["Our DFT code, r²SCAN+U single point with Bader charges (28 atoms, 144 k-points, spin-polarised): 38 s on 16 vCPUs (AMD EPYC)."]}}